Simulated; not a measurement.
{"formula": "ZnTiO3", "space_group": "R3c", "property": "point defect", "of": {"defect": "interstitial Ti"}, "method": {"name": "DD-RSH-CAM supercell at one k-point, with the atoms held where r²SCAN left them after a search in PBEsol, and corrected for its size", "program": "Our DFT code for the hybrid's energies, with VASP 6.6.1 for the search and the defect's orbitals, our DFT code for the band gap and the permittivities, and pydefect 0.10.1 for the correction", "known_error": "This sort of defect wasn't checked systematically, but donors' levels deeper than 0.1 eV were 0.4 eV from measured ones on average, and anion vacancies' 0.2 eV. Those checks against measurement, and any on this hybrid's levels in the notes, took its energies from VASP, and weren't repeated with our DFT code's, which are used here."}, "notes": ["Charges from +4 to +2 were calculated, in a supercell of 80 atoms whose images lie 10.2 Å apart. There, at one mean-value k-point, away from Γ, VASP relaxed 17 defect structures with PBEsol, and then, with r²SCAN, the best at each charge that the defect held. A relaxation stops, often at its first step in the second functional, once it is predicted to gain under 4 meV more in the first or 8 meV in the second, and that gain is counted. One that runs out of steps may have up to 50 meV left. The size correction (after Kumagai and Oba) uses a static permittivity of 28 to 37 by axis.", "Each charge's spin was chosen in PBEsol, at a k-point that splits degenerate levels, so a higher one may be the true one. Only its likeliest places were calculated, so a lower one may have been missed. Only the nearest neighbours are listed, so longer bonds may be left out.", "The remaining notes are on the crystal's structure and ground state.", "A real form can lie above another if it is made at high pressure or temperature. DFT can also misrank two forms, as r²SCAN puts rutile above anatase, and hcp Co above bcc.", "In a wide-gap oxide of Ti, V, Nb, Ta, Mo or W, the gap in r²SCAN is typically 0 to 15% below the measured edge of absorption, by our tests."], "caution": "Some of these results are doubtful; see the notes after them.", "structure": {"cell": {"a": 5.083, "c": 13.752}, "sites": [["Zn", "6a", 0, 0, 0], ["Ti", "6a", 0, 0, 0.2204], ["O", "18b", 0.0429, 0.3434, 0.2829]], "relaxed_in": "r²SCAN", "starting_structure": "a calculated one from the Materials Project"}, "values": {"host_band_gap_eV": 5.68, "stable_charges": null, "transition_levels": [{"charges": "+4/+3", "above_valence_band_eV": 3.83, "below_conduction_band_eV": 1.85}, {"charges": "+3/+2", "above_valence_band_eV": 4.18, "below_conduction_band_eV": 1.5}, {"charges": "+2/+1", "above_valence_band_eV": null, "below_conduction_band_eV": null}, {"charges": "+1/0", "above_valence_band_eV": null, "below_conduction_band_eV": null}]}, "ground_state": {"method": "r²SCAN", "program": "our DFT code", "energy_above_hull_meV_per_atom": 35, "magnetic_order": "none"}, "notes_on_the_results": {"notes": ["VASP then ran DD-RSH-CAM on four of the defect's structures and on the perfect cell, with the atoms held. Those are the states that were stable in r²SCAN or might become so, and the hybrid hasn't tested any other charge. The valence-band top is the perfect cell's highest level, moved by r²SCAN's step from its k-point to the true top, and the gap of 5.7 eV is DD-RSH-CAM's by our DFT code. DD-RSH-CAM's share of exact exchange falls from 100% at short range to 18% at long range, which is the inverse of the crystal's electronic permittivity, and is half way between at 0.3 Å. Where a band edge is made of d levels whose shell isn't full, DD-RSH-CAM's gap can be far too wide: by 1 to 3 eV in the monoxides from MnO to NiO (Liu et al., 2020, J. Phys.: Condens. Matter 32, 015502). In our tests it is 0.7 eV too wide in TiO₂, whose shell is empty, and in LiCoO₂, whose cobalt has no moment, it is 6.5 eV where HSE06 gives 4.2. Our DFT code then ran each of VASP's DD-RSH-CAM supercells again, with its own PAW files, starting from VASP's spins, and sought no other spin. The hybrid's energies and forces, the potentials for its size corrections and the perfect cell's levels are all our DFT code's. VASP's runs give only the shapes and heights of the defect's orbitals, which decide whether a state counts, and the atoms' shares of the spin.", "The study in r²SCAN has these doubts. Whether a charge more negative than +2 is stable isn't known, since that turns on an energy that this method can't give. The hybrid ran only on its structures, so a level beside a charge of +1 and 0 isn't settled here either.", "As the Fermi level rises through the gap, the defect's charge seems to go from +4 to +3, then +2, then +1, then 0. (+4/+3) lies 3.83 eV above the valence-band top and 1.85 eV below the conduction-band bottom. (+3/+2) lies 4.18 eV above the valence-band top and 1.50 eV below the conduction-band bottom. (+2/+1) isn't settled: at a charge of +1, its electron might trap itself in so polar a crystal, and no distortion that would trap it was calculated. (+1/0) isn't settled: at a charge of +1, its electron might trap itself in so polar a crystal, and no distortion that would trap it was calculated. It isn't known whether the defect can turn negative.", "At a charge of +4, it has 6 O at 1.87 to 2.14 Å, and one Zn atom has moved 3.0 Å away from it. At a charge of +3, with one unpaired electron and 92% of the atoms' spin on two Ti, it has 6 O at 1.95 to 2.06 Å. At a charge of +2, it has 6 O at 1.97 to 2.10 Å and 1 Ti at 2.33 Å.", "At a charge of +3, DD-RSH-CAM leaves a force of 0.8 eV/Å, net of any in the perfect cell, on an atom, so that state might gain up to some tenths of an eV by relaxing.", "Where this defect's charge is +4, an atom has left its site, or a carrier lies some way off, so the defect has no clear centre. The size correction's point charge is then put at whichever of several places, among the defect's parts, makes the correction largest. One point charge describes so extended a defect only roughly, so that energy and its levels are less sure.", "Where Ti has a partly filled d or f shell, its levels are less sure, since its structures and spins are r²SCAN's, and a hybrid too can misplace such a shell. At charges of +4 and +2, four of the structures began with this Ti exchanged with a nearby Zn. Low-lying results were relaxed at neighbouring charges too. The promising ones were relaxed with r²SCAN too, and were to count only where they lay over 0.05 eV below the best other structure. In VASP's runs with r²SCAN, those led to a lower structure than the rest of the search did, by 0.42 eV at +4. At +4 the hybrid was run both on the best of those structures and on the best other one, and took the lower by its own energies. At +4 this Ti has taken the place of one Zn, and lies 0.11 Å from that site. So the defect is there really Ti on Zn's site, with an interstitial Zn 3.02 Å away. At +4 that Zn has 6 O at 2.02 to 2.14 Å and 1 Zn at 2.32 Å. No barrier between the forms was calculated, so a higher one may persist, with other levels. Not every stable charge has that form, and a level between two forms holds only in equilibrium, since the atoms have to change places. Once this Ti has the site of one Zn, and that atom lies about 3.3 Å away or more, the two are taken as separate defects, and aren't counted here. Those may together cost less.", "The remaining notes are on the crystal's structure and ground state.", "Another structure of this formula, one from the Materials Project in space group R-3, lies 26 meV per atom below the crystal."]}, "run_times": {"this_property": ["Our DFT code, r²SCAN DFPT permittivity and Born charges with their ground state (10 atoms, 108 k-points, further k-points of its own for the field's response): 12 s on 4 vCPUs (Intel Xeon 6975P-C).", "Our DFT code, RPA@r²SCAN dielectric matrix at one q-point with its ground state (10 atoms, 9 k-points, 921 empty bands, 150 eV screening cutoff): 12 s on 16 vCPUs (AMD EPYC).", "Our DFT code, DD-RSH-CAM single point (10 atoms, 4×4×4 k-mesh): 11 s on 16 vCPUs (AMD EPYC).", "Our DFT code, DD-RSH-CAM's screened stand-in single point with band energies (10 atoms, 4×4×4 k-mesh, bands at 2 k-points): 13 s on 16 vCPUs (AMD EPYC).", "Our DFT code, r²SCAN single point (10 atoms, 108 k-points): 6 s on 4 vCPUs (Intel Xeon 6975P-C).", "Our DFT code, HSE06 single point with band energies (10 atoms, 4×4×4 k-mesh, bands at 2 k-points): 19 s on 16 vCPUs (AMD EPYC).", "Our DFT code, r²SCAN single point with band energies (10 atoms, 6×6×6 k-mesh, bands at 4 k-points): 11 s on 4 vCPUs (AMD EPYC).", "Our DFT code, r²SCAN DFPT Γ-point phonons, permittivity and Born charges with their ground state (10 atoms, 108 k-points, further k-points of its own for the field's response): 24 s on 4 vCPUs (AMD EPYC 9R45).", "pydefect, finite-size charge corrections, 32 runs: 2 to 4 s each on 4 vCPUs, summing to 83 s.", "Our DFT code, DD-RSH-CAM single point of a supercell, 5 runs (1 k-point): from 1.9 min (81 atoms) to 6.7 min (81 atoms, spin-polarised) on 4 vCPUs (Intel Xeon), summing to 18 min.", "Its runs, timed or not, include those on the perfect crystal, and the semilocal search for the defect's structures."]}}